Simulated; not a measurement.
{"formula": "CuV2O6", "space_group": "C2/m", "property": "surface energy and band edges", "of": {"face": "(1 1 0)", "termination": "O, with O at 0.14 Å and V at 0.48 Å beneath it as cut"}, "method": {"name": "r²SCAN on a slab, with HSE06 for the band edges that are marked so", "program": "dft", "known_error": "Magnets with a gap are untested, and on ten faces of other crystals ionisation energies were on average 0.8 eV too low in r²SCAN and 0.4 eV off in HSE06, and up to 1.7 and 1.1 too low."}, "notes": ["The slab was started in the crystal's magnetic order, and no other was tried at the face.", "The moments are sizes, for each element's outermost atoms, however deep those lie. Each is within a sphere whose radius is about 0.4 of its atom's shortest bond, so a change in that bond at the face changes the value by that alone.", "The cut breaks 6.6 Cu–O (2.22 Å) and 6.6 V–O (1.85 Å) bonds per nm², for the two new faces together.", "The slab's atoms weren't shaken in DFT, so any distortion that orders the orbitals at the face may have been missed. In our tests with a U on six faces whose ions have a choice of orbitals, shaking lowered two surface energies, by 12 and 23%.", "The slab is bare and stoichiometric. A learned potential (PET-OMat) chose its cut and starting positions, from which r²SCAN relaxed it, with its middle held. A reconstruction may have been missed.", "The remaining notes are on the crystal's structure and ground state.", "r²SCAN can choose the wrong magnetic order, or give one to a crystal that really has none."], "caution": "Some of these results are doubtful; see the notes after them.", "structure": {"cell": {"a": 9.199, "b": 3.502, "c": 6.507, "beta": 109.02}, "sites": [["Cu", "2a", 0, 0, 0], ["V", "4i", 0.1986, 0, 0.6646], ["O", "4i", 0.0372, 0, 0.7337], ["O", "4i", 0.3033, 0, 0.4278], ["O", "4i", 0.3464, 0, 0.892]], "relaxed_in": "r²SCAN", "starting_structure": "a calculated one from the Open Quantum Materials Database", "slab": {"atoms": 108, "thickness_A": 19.5, "surface_cell": {"a": 6.86, "b": 9.28, "gamma": 73.5}}}, "values": {"surface_energy_J_per_m2": 0.6, "ionisation_energy_eV": 7.26, "electron_affinity_eV": 6.04, "ionisation_energy_hse06_eV": 8.41, "electron_affinity_hse06_eV": 5.1, "gap_at_face_eV": 1.22, "tensile_surface_stress_averaged_over_directions_N_per_m": 1.4, "outer_atoms_move_out_from_slab_middle_A": {"O": 0.13}, "moment_within_spheres_of_topmost_atoms_μB": {"Cu": 0.64}, "their_moment_within_spheres_in_the_crystal_μB": {"Cu": 0.66}}, "ground_state": {"method": "r²SCAN", "program": "dft", "energy_above_hull_meV_per_atom": 8, "magnetic_order": "antiferromagnetic"}, "notes_on_the_results": {"notes": ["The surface energy isn't converged with thickness, or else the two slabs' spins or orbitals are in different states: a thinner slab gives 0.7 J/m².", "Relaxed in a learned potential, the crystal itself gains a little by distorting, which may have lowered this surface energy by up to 0.04 J/m².", "The remaining notes are on the crystal's structure and ground state.", "The crystal lies 8 meV per atom above another structure of this formula, one from the Materials Project in space group P-1.", "Without a U, the gap in r²SCAN of a compound with moments on an open d shell can be several times too narrow."]}, "run_times": {"this_property": ["The learned potential PET-OMat, first guess at the structure, which DFT may not use (18 atoms): 13 s on 4 vCPUs (AMD EPYC).", "The learned potential PET-OMat, screening and relaxations of candidate slabs, 5 runs: from 11 s (at most 96 atoms) to 8.3 min (at most 96 atoms, 11 faces) on 16 vCPUs (AMD EPYC), summing to 20 min.", "r²SCAN relaxation in a fixed cell, 8 runs (spin-polarised, cell with vacuum): from 84 s (72 atoms, 6 k-points, 8 steps) to 6.9 min (180 atoms, 6 k-points, 7 steps) on 16 vCPUs (AMD EPYC), summing to 23 min.", "r²SCAN single point, 14 runs (spin-polarised): from 11 s (18 atoms, 81 k-points) to 7.3 min (180 atoms, 12 k-points, cell with vacuum) on 16 vCPUs, summing to 27 min.", "r²SCAN single point (18 atoms, 72 k-points, spin-polarised): 14 s on 4 vCPUs (AMD EPYC).", "r²SCAN single point with band energies, 4 runs (spin-polarised, cell with vacuum): from 2.8 min (108 atoms, 9 k-points, bands at 17 k-points) to 24 min (180 atoms, 12 k-points, bands at 14 k-points) on 16 vCPUs, summing to 39 min.", "r²SCAN single point with band energies (18 atoms, 36 k-points, bands at 1 k-point, spin-polarised): 11 s on 4 vCPUs (AMD EPYC).", "HSE06 single point with band energies (18 atoms, 36 k-points, bands at 4 k-points, spin-polarised): 36 s on 16 vCPUs (AMD EPYC).", "HSE06 single point, 4 runs (4 k-points, spin-polarised, cell with vacuum): from 3.1 min (72 atoms) to 16 min (126 atoms) on 16 vCPUs (AMD EPYC), summing to 39 min.", "Together these used 40 vCPU-hours.", "These runs were for 4 cuts of its faces together."]}}